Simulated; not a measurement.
{"formula": "La4CuZn", "space_group": "P4/mmm", "property": "magnetic moments under pressure", "method": {"name": "r²SCAN, from cells of slightly less and more volume with the shape and atoms relaxed, at 0 K", "program": "dft", "known_error": "In our tests of r²SCAN on three strongly magnetic metals, the net moment's fall with pressure was within 12% of the measured one in two of them, but three times too small in YFe₂, and in 29 crystals whose d ln m/d ln V was 1 or more, another meta-GGA found no magnetic order in half, and typically differed by a factor of two in the rest."}, "notes": ["The remaining notes are on the crystal's structure and ground state.", "r²SCAN can give a metal moments that are too large, or that the real one lacks, and can choose the wrong order."], "structure": {"cell": {"a": 3.765, "c": 12.519}, "sites": [["La", "2g", 0, 0, 0.3565], ["La", "2h", 0.5, 0.5, 0.1372], ["Cu", "1a", 0, 0, 0], ["Zn", "1d", 0.5, 0.5, 0.5]], "relaxed_in": "r²SCAN", "starting_structure": "a calculated one from the Alexandria database"}, "values": {"log_moment_slope_with_log_volume": 0.62, "hydrostatic_bulk_modulus_GPa": 36.7}, "ground_state": {"method": "r²SCAN", "program": "dft", "energy_above_hull_meV_per_atom": 21, "magnetic_order": "ferromagnetic", "kind_of_order_is_decided_in_this_method": false}, "notes_on_the_results": {"notes": ["With 2% less and more volume (steps of 0.02 in ln V), and the shape and atoms relaxed, in the same magnetic order, the pressure changes by +0.75 and −0.71 GPa, which is a bulk modulus of 36.7 GPa. Each 1% of volume changes a by 0.28% and c by 0.44%.", "The integral of the spin density's size, which is 0.45 μB per atom, changes by −1.35% when squeezed and by +1.15% when stretched, so d ln m/d ln V is 0.62. The net moment changes by −0.030 and +0.027 μB per formula unit."]}, "run_times": {"this_property": ["r²SCAN relaxation in a fixed cell, 7 runs (6 atoms, 484 k-points, spin-polarised): from 13 s (1 step) to 43 s (3 steps) on 16 vCPUs (Intel Xeon), summing to 3.0 min."]}}